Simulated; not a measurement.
{"formula": "KYGeSe3", "space_group": "P2_1/m", "property": "refractive index and optical absorption", "method": {"name": "r²SCAN+rVV10 by independent particles, moved to HSE06's gap, without excitons, local fields, phonons or spin–orbit coupling", "program": "dft", "known_error": "In our tests on 54 crystals with direct gaps over 1.2 eV, it missed the refractive index measured below the gap by 3% on average, while Abbe numbers were about a quarter too high, and absorption near the edge was often only half the measured."}, "notes": ["The onsets share the error of HSE06's gap. In our tests on 150 semiconductors to which it gave 1 to 4 eV, HSE06 missed the measured gap by 0.3 eV on average, and was up to about 1 eV too narrow in ionic ones.", "The remaining notes are on the crystal's structure and ground state.", "The gap in r²SCAN+rVV10 is typically 20 to 30% too narrow, by our tests."], "values": {"refractive_index_at_long_wavelengths": 2.64, "electronic_permittivity": 6.97, "refractive_index_at_589_nm": 3.21, "refractive_index_at_589_nm_by_polarisation": {"at 22° from c": 2.57, "at 40° from a": 2.69, "along b": 4.15}, "birefringence_at_long_wavelengths": 0.516, "birefringence_at_589_nm": 1.575, "abbe_number": null, "onset_of_direct_absorption_at_1_per_μm_eV": 1.64, "onset_above_band_gap_eV": 0.15, "onset_of_direct_absorption_at_10_per_μm_eV": 2.22, "direct_absorption_at_589_nm_per_μm": 3.3, "efficiency_of_an_ideal_solar_cell_0.5_μm_thick_by_direct_absorption_percent": 26.1}, "structure": {"cell": {"a": 8.449, "b": 4.006, "c": 10.829, "beta": 108.07}, "sites": [["K", "2e", 0.2346, 0.25, 0.281], ["Y", "2e", 0.6386, 0.25, 0.1571], ["Ge", "2e", 0.1271, 0.25, 0.5562], ["Se", "2e", 0.1038, 0.25, 0.7761], ["Se", "2e", 0.609, 0.25, 0.8904], ["Se", "2e", 0.6653, 0.25, 0.4293]], "relaxed_in": "r²SCAN+rVV10", "starting_structure": "a calculated one from the Alexandria database"}, "ground_state": {"method": "r²SCAN+rVV10", "program": "dft", "energy_above_hull_meV_per_atom": 34, "magnetic_order": "none"}, "notes_on_the_results": {"notes": ["Every transition is moved up by 0.33 eV, which makes the least direct gap 1.58 eV, as in HSE06. The band gap in HSE06 is 1.50 eV, and without phonons nothing is absorbed between the two.", "The transition across r²SCAN+rVV10's least direct gap, at Γ, is weak: its Kane energy 2|p|²/m is 0.45 eV, as a mean over polarisations. The first transition at that point whose mean Kane energy is 1 eV or more lies 1.07 eV higher.", "Some polarisation reaches 1 per μm at 1.59 eV, and at 2.50 eV all of them do, a spread of 0.91 eV. The first polarisation lies nearly perpendicular to the bc plane and the last along c, 86° apart.", "Up to 9 eV, the mean ε₂, smoothed by 0.1 eV, has peaks of 5.4 at 2.5 eV, 9.3 at 3.9 eV and 8.2 at 6.3 eV.", "Light of 589 nm lies above the direct gap, so the index there is the real part of a complex one, which we haven't tested and which can change fast with the wavelength. The mean index doesn't rise from 656 nm to 486, where it is 3.01 and 2.93, so it has no Abbe number.", "Sunlight (AM1.5G) offers 29.1 mA/cm² above the band gap of 1.50 eV, of which a film 500 nm thick on a mirror, with no reflection at its front, absorbs 23.8 by direct transitions. With only the radiative loss of a perfect absorber with that gap, a film's efficiency would be 26.1%."]}, "run_times": {"this_property": ["HSE06 single point with band energies (12 atoms, 48 k-points, bands at 3 k-points): 40 s on 16 vCPUs (Intel Xeon).", "r²SCAN+rVV10 single point with independent-particle optics (12 atoms, 48 k-points, 154 bands, k·p interpolation between the k-points): 2.0 min on 4 vCPUs (Intel Xeon).", "r²SCAN+rVV10 single point with independent-particle optics (12 atoms, 48 k-points, 1 k-point for the optics, 30 empty bands): 56 s on 4 vCPUs (Intel Xeon).", "Together these used 23 vCPU-minutes."]}}